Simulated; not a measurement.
{"formula": "BaNd2ZnO5", "space_group": "I4/mcm", "property": "relaxed structure and ground state", "method": {"name": "PBEsol", "program": "our DFT code", "in_general": "The crystal is relaxed with density functional theory in our DFT code, a plane-wave PAW code, using PBEsol, a GGA functional, with spin. DFT starts from a learned potential's guess (PET-MAD or PET-OMat) where that lies near the starting structure, and from the starting structure too where the guess goes far. A few collinear magnetic orders are tried wherever a moment survives, and the relaxation keeps the starting symmetry unless such an order lowers it. All this is at 0 K, for perfectly ordered crystals, without zero-point energy, spin–orbit coupling, a Hubbard U or long-range dispersion forces.", "caveats": ["Holding 4f in the core can leave false steps in formation energy against La and Lu, which keep it in the valence. We haven't measured them in PBEsol. A frozen 4f shell overstates the lanthanides' contraction. In our r²SCAN tests against measured cells, insulators' volumes were typically 2% too large with Pr or Nd and 1 to 2% too small with Dy to Tm, against 0.5% too large with Y, La or Lu.", "Our PAW files hold the 4f electrons of Nd in the core, as those of a trivalent ion, so its 4f moments and levels are left out unless a method treats that shell by name."]}, "notes": ["Nd is calculated as trivalent, with its 4f electrons held in the core, so their moment and levels are left out. Its PAW file is pslibrary's, regenerated by Quantum ESPRESSO 7.5's atomic code with an added f projector that was set by agreement with VASP.", "Holding 4f in the core can leave false steps in formation energy against La and Lu, which keep it in the valence. We haven't measured them in PBEsol. A frozen 4f shell overstates the lanthanides' contraction. In our r²SCAN tests against measured cells, insulators' volumes were typically 2% too large with Pr or Nd and 1 to 2% too small with Dy to Tm, against 0.5% too large with Y, La or Lu."], "values": {"volume_Å3_per_atom": 14.41, "density_g_per_cm3": 7.31, "formation_energy_eV_per_atom": -2.831, "band_gap_eV": 2.94, "least_direct_gap_eV": 3.17, "magnetic_order_without_4f_moments": "none"}, "structure": {"cell": {"a": 6.718, "c": 11.497}, "sites": [["Ba", "4a", 0, 0, 0.25], ["Nd", "8h", 0.172, 0.672, 0], ["Zn", "4b", 0, 0.5, 0.25], ["O", "4c", 0, 0, 0], ["O", "16l", 0.145, 0.645, 0.3688]], "relaxed_in": "PBEsol", "starting_structure": "a measured one from the Crystallography Open Database", "before_relaxation": {"space_group": "I4/mcm", "cell": {"a": 6.775, "c": 11.548}, "sites": [["Ba", "4a", 0, 0, 0.25], ["Nd", "8h", 0.174, 0.674, 0], ["Zn", "4b", 0, 0.5, 0.25], ["O", "4c", 0, 0, 0], ["O", "16l", 0.146, 0.646, 0.369]]}}, "measured": ["Measured at an unlisted temperature: a = 6.775 Å and c = 11.548 Å (Müller-Buschbaum and Sonne, Journal of the Less Common Metals, 1990; COD 2002509). The relaxed volume is 2.1% smaller. In the measured cell, the relaxed fractional coordinates put every atom within 0.02 Å of its measured place."], "notes_on_the_results": {"notes": ["Relaxed BaNd₂ZnO₅: space group I4/mcm, 18 atoms in the primitive cell, 14.41 Å³ per atom, 7.31 g/cm³", "Neighbours: Ba has 10 O (2 at 2.87 and 8 at 2.92 Å). Nd has 8 O (2 at 2.30, 2 at 2.49 and 4 at 2.62 Å). Zn has 4 O at 1.94 Å [ZnO₄ tetrahedron, angles 90 to 120°]. O1 has 4 Nd at 2.49 Å and 2 Ba at 2.87 Å. O2 has 1 Zn at 1.94 Å, 3 Nd (1 at 2.30 and 2 at 2.62 Å) and 2 Ba at 2.92 Å. The shortest Nd–Nd distance is 3.27 Å, Nd–Zn 3.31 Å, Ba–Zn 3.36 Å and Ba–Nd 3.80 Å.", "Formation energy: −2.831 eV per atom, from bcc Ba (space group Im-3m), double hcp Nd (space group P6_3/mmc), hcp Zn (space group P6_3/mmc) and O₂ molecules.", "Magnetism: no moments survive from a start with parallel spins. Nd's 4f moment is left out, since its 4f electrons are held in the core.", "Band gap (PBEsol): 2.94 eV, indirect, from Γ to the zone-boundary point k = (0, 0, 1). The least direct gap is 3.17 eV, at the zone-boundary point k = (0, 0, 1). Here k is in the reciprocal axes of the conventional cell."]}, "run_times": {"this_calculation": ["The learned potential PET-OMat, first guess at the structure, which DFT may not use (18 atoms): 9 s on 4 vCPUs (AMD EPYC).", "Our DFT code, PBEsol single point, 2 runs (18 atoms): 5 s (144 k-points) and 9 s (32 k-points, spin-polarised) on 4 vCPUs (AMD EPYC).", "Our DFT code, PBEsol relaxation (18 atoms, 32 k-points, 7 steps): 19 s on 4 vCPUs (AMD EPYC).", "Our DFT code, PBEsol single point with band energies, 2 runs (18 atoms, 32 k-points): 4 s (bands at 7 k-points) and 9 s (bands at 42 k-points) on 4 vCPUs (AMD EPYC).", "Together these used 3.7 vCPU-minutes."]}}